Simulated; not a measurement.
{"formula": "Cs2TiW3O12", "space_group": "R-3m", "property": "spin–orbit splittings at the band edges", "method": {"name": "r²SCAN with spin–orbit coupling", "program": "dft", "known_error": "In our tests on 11 semiconductors with no atom heavier than tellurium, r²SCAN's split-off energies were typically 5% under the measured ones (in Carrier and Wei, arXiv:cond-mat/0403409), while its gaps are usually too narrow, and its spin splittings have had only one test against measurement (Sakano et al., arXiv:1205.3005)."}, "notes": ["The bands, and so the gap, were made self-consistent with spin–orbit coupling, with no atom moved.", "The crystal has an inversion, which with time reversal keeps every level twofold, so no band's spins are split.", "Coordinates of k are in the reciprocal axes of the conventional cell.", "The remaining notes are on the crystal's structure and ground state.", "The gap in r²SCAN is typically 20 to 30% too narrow, by our tests.", "With spin–orbit coupling a gap in r²SCAN is usually too narrow, so it needn't be nearer the real one than the gap without."], "values": {"r²SCAN_gap_without_the_coupling_eV": 2.93, "r²SCAN_gap_with_the_coupling_eV": 2.76, "valence_top_at": "near k = (0.33, 0, 1.5)", "conduction_bottom_at": "Γ", "valence_spin_splitting_meV": 0, "valence_spin_splitting_coefficient_α_eV_Å": 0, "conduction_spin_splitting_meV": 0, "conduction_spin_splitting_coefficient_α_eV_Å": 0}, "measured": ["Measured on CsTi0.5W1.5O6 (alloy, Fd-3m): band gap 3.5 eV (diffuse reflectance)."], "structure": {"cell": {"a": 7.284, "c": 17.698}, "sites": [["Cs", "6c", 0, 0, 0.371], ["Ti", "3a", 0, 0, 0], ["W", "9d", 0.5, 0, 0.5], ["O", "18h", 0.1232, 0.8768, 0.1879], ["O", "18h", 0.1242, 0.8758, 0.9347]], "relaxed_in": "r²SCAN", "starting_structure": "a calculated one from the Materials Project"}, "ground_state": {"method": "r²SCAN", "program": "dft", "energy_above_hull_meV_per_atom": 0, "magnetic_order": "none"}, "notes_on_the_results": {"notes": ["Without the coupling, neither edge is a threefold level that lies clear of the other bands, so no split-off energy is given."]}, "run_times": {"this_property": ["r²SCAN+SOC single point with band energies (18 atoms, 50 k-points, with a search for the band edges over many further k-points): 9 s on 16 vCPUs (AMD EPYC)."]}}